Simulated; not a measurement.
{"formula": "Fe2RhPd3", "space_group": "Cmmm", "property": "magnetocrystalline anisotropy and orbital moments", "method": {"name": "r²SCAN with spin–orbit coupling, in the projected form, by second variation, summed by tetrahedra", "program": "dft", "known_error": "On 20 ferromagnetic metals in our tests, given their measured structures and orders, it had the measured easy direction for 16 and the anisotropy constant within a factor of two for 10, but another order can reverse its sign. r²SCAN has no unique form for spins that can tilt. On 60 random magnets with small cells, in the DFT code but with smearing, older PAW data and coarser k-meshes, the spin–orbit part in its multicollinear form, which we trust less, differed from the projected form's by a median of 21%, and had the other sign for 6. In the projected form, second variation came within 10% of self-consistent runs for 56 of the 58 of those that had both."}, "notes": ["The anisotropy field is 2K/M, the magnetic hardness is √(K/μ₀M²), and the bound on the energy product is for a coercivity as large as that field.", "The anisotropy is for 0 K, and includes the dipolar energy. We haven't tested the orbital moments against measurements.", "An element's sites are numbered as they come in the structure.", "The remaining notes are on the crystal's structure and ground state.", "r²SCAN puts the magnetic metals Cr, Fe and Co too low in energy beside many of their compounds, so one that has been made can seem unstable, most of all where that element is among its competing phases.", "r²SCAN can give a metal moments that are too large, or that the real one lacks, and can choose the wrong order."], "caution": "Some of these results are doubtful; see the notes after them.", "structure": {"cell": {"a": 3.989, "b": 11.558, "c": 3.664}, "sites": [["Fe", "4i", 0, 0.3408, 0], ["Rh", "2c", 0.5, 0, 0.5], ["Pd", "2a", 0, 0, 0], ["Pd", "4j", 0, 0.1714, 0.5]], "relaxed_in": "r²SCAN", "starting_structure": "a calculated one from the Alexandria database"}, "values": {"anisotropy_constant_MJ_per_m3": 0.11, "anisotropy_energy_meV_per_magnetic_atom": 0.029, "easy_axis": "a", "hard_axis": "b", "direction_is_clear_of_the_k_point_error": true, "anisotropy_field_T": 0.23, "magnetic_hardness_parameter": 0.31, "bound_on_the_energy_product_kJ_per_m3": 178, "spin_magnetisation_T": 1.2, "orbital_moments_μB": {"spins along a": {"Fe": 0.064, "Rh": 0.063, "Pd1": 0.035, "Pd2": 0.037}, "spins along c": {"Fe": 0.059, "Rh": 0.065, "Pd1": 0.038, "Pd2": 0.04}}}, "ground_state": {"method": "r²SCAN", "program": "dft", "energy_above_hull_meV_per_atom": 65, "magnetic_order": "ferromagnetic"}, "notes_on_the_results": {"notes": ["Spin–orbit coupling is added to the collinear state by second variation. In r²SCAN the spin moments within atomic spheres are Fe 3.46, Rh 0.94, Pd1 0.35, Pd2 0.40 μB. The magnetic atoms are taken to be those of Fe.", "The easiest direction is a. Spins along c cost 0.0290 meV per magnetic atom more, and along b, the hardest, 0.0801. The barrier between the first two is K = 0.110 MJ/m³, to within about 0.043 from the k-points and how they are summed.", "In meV per magnetic atom, the energy along c less that along a is made of +0.0170 from spin–orbit coupling in second variation with smearing, +0.0137 from removing the smearing and −0.0017 from the dipolar fields between the atoms (without a sample's shape). Half the change in each element's spin–orbit energy is Fe +0.2073, Rh +0.0050, Pd −0.1884. That splits what two elements cause together equally between them, and would add up to the first part if second order were exact. The shares leave out what removing the smearing adds, so they are at best a rough guide to which element causes the anisotropy.", "Orbital moments are means over a site's atoms, projected on orthogonalised (Löwdin) atomic orbitals, in second variation, and positive where parallel to the atom's spin.", "The elements' parts nearly cancel, so second variation may be far off a self-consistent result.", "The dipolar part is summed over the spin density of the run without spin–orbit coupling. It leaves out each atom's field on itself, taking an atom to be all the points that lie nearest to it. With touching spheres as the atoms, it would be −0.0018 meV per magnetic atom, in place of −0.0017.", "In its projected form, r²SCAN sees the spin density only along the direction that is being tested, so a tilt of the spins away from that direction has no exchange field.", "The finest k-mesh has 4,800 points. The directions' energies are summed on it by tetrahedra, which have no smearing but converge more slowly with the k-mesh. The density, the spin and orbital moments and the elements' shares have a Gaussian smearing of 0.1 eV. The PAW data and the cutoff, of 561 eV, are the defaults of the DFT code.", "The remaining notes are on the crystal's structure and ground state.", "The ground state leaves out spin–orbit coupling, which is strong on Rh, and can change or remove the moments, and with them the order and any gap."]}, "run_times": {"this_property": ["r²SCAN single point (6 atoms, 600 k-points, spin-polarised): 22 s on 4 vCPUs (Intel Xeon).", "NumPy and SciPy, dipolar sum over the spin density: 2 s on 4 vCPUs (Intel Xeon).", "r²SCAN single point with force-theorem magnetic anisotropy, continued from the converged state (6 atoms, 600 k-points, 4,800-point k-mesh for the non-self-consistent bands, spin-polarised): 2.7 min on 4 vCPUs (Intel Xeon).", "Together these used 12 vCPU-minutes."]}}